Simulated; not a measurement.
{"formula": "Cu10Te4S13", "space_group": "Cm", "property": "point defect", "of": {"defect": "Te on Cu's site", "site": ["Cu", "2a", 0, 0, 0]}, "method": {"name": "HSE06 supercell at one k-point, with the atoms held where r²SCAN left them after a search in PBEsol, and corrected for its size", "program": "VASP 6.6.1, with our DFT code for the band gap and the permittivities, and pydefect 0.10.1 for the correction"}, "notes": ["Only the nearest neighbours are listed, so longer bonds may be left out.", "The remaining notes are on the crystal's structure and ground state.", "r²SCAN puts Cu's and Ag's filled d levels too high, so such a compound's gap is typically 0.6 to 1.1 eV too narrow, and can close."], "caution": "Some of these results are doubtful; see the notes after them.", "structure": {"cell": {"a": 10.142, "b": 14.619, "c": 8.914, "beta": 124.49}, "sites": [["Cu", "2a", 0, 0, 0], ["Cu", "2a", 0.4311, 0, 0.9897], ["Cu", "4b", 0.0952, 0.3742, 0.7456], ["Cu", "4b", 0.2147, 0.2545, 0.4976], ["Cu", "4b", 0.3305, 0.1098, 0.2265], ["Cu", "4b", 0.3356, 0.3747, 0.2451], ["Te", "2a", 0.2112, 0, 0.5283], ["Te", "2a", 0.6991, 0, 0.4696], ["Te", "4b", 0.4698, 0.2646, 0.9831], ["S", "2a", 0.2286, 0, 0.02], ["S", "2a", 0.7419, 0, 0.7711], ["S", "2a", 0.9631, 0, 0.2229], ["S", "4b", 0.0781, 0.3867, 0.9921], ["S", "4b", 0.1995, 0.2363, 0.7438], ["S", "4b", 0.3419, 0.1263, 0.4807], ["S", "4b", 0.3693, 0.3747, 0.5203], ["S", "4b", 0.453, 0.2401, 0.2453]], "relaxed_in": "r²SCAN", "starting_structure": "a calculated one from the Open Quantum Materials Database"}, "values": {"host_band_gap_eV": 1.25, "further_charges_may_be_stable": true}, "ground_state": {"method": "r²SCAN", "program": "our DFT code", "energy_above_hull_meV_per_atom": 19, "magnetic_order": "none"}, "notes_on_the_results": {"notes": ["Charges from +3 to −1 were calculated, in a supercell of 54 atoms whose images lie 10.1 Å apart. There, at one mean-value k-point, away from Γ, VASP relaxed 21 defect structures with PBEsol, and then, with r²SCAN, the best at each charge that the defect held. A relaxation stops, often at its first step in the second functional, once it is predicted to gain under 4 meV more in the first or 8 meV in the second, and that gain is counted. One that runs out of steps may have up to 50 meV left. The size correction (after Kumagai and Oba) uses a static permittivity of 12.5 to 13.7 by axis. Of three sites it is on the one that is lowest at a charge of +3, by 0.69 and 1.03 eV in PBEsol. Its other charges were started only there, and on another site its levels may differ. Of the six sites that Cu has, only three were calculated.", "VASP then ran HSE06 on four of the defect's structures and on the perfect cell, with the atoms held. Those are the states that were stable in r²SCAN or might become so, and the hybrid hasn't tested any other charge. The valence-band top is the perfect cell's highest level, moved by r²SCAN's step from its k-point to the true top, and the gap of 1.2 eV is HSE06's by our DFT code. These values leave out spin–orbit coupling, which narrows the ground state's gap by 0.02 eV.", "A carrier is widely spread in the hybrid. In so small a cell its exchange with itself and the size correction then make its level too deep, so that isn't settled.", "A charge of +2 isn't counted, since its last carriers are probably the band's own, which only so small a cell holds near the defect.", "As the Fermi level rises through the gap, the defect's charge seems to go from +2 to +1, then 0, then −1. (+2/+1) isn't settled, and came out 0.16 eV above the valence-band top and 1.09 eV below the conduction-band bottom. (+1/0) lies 0.71 eV above the valence-band top and 0.54 eV below the conduction-band bottom. (0/−1) lies 0.86 eV above the valence-band top and 0.39 eV below the conduction-band bottom.", "Counting from the valence-band top, the study from r²SCAN's energies, in the same gap, has (+1/0) at 0.47 eV; (0/−1) at 1.02 eV.", "At a charge of +2, with one unpaired electron and 31% of the atoms' spin on one Te and one S, it has 3 S at 2.56 to 2.70 Å, where Cu had 3 S at 2.22 Å. At a charge of +1, it has 3 S at 2.58 to 2.65 Å, where Cu had 3 S at 2.22 Å. At a charge of 0, with one unpaired electron and 34% of the atoms' spin on one Te, it has 2 S at 2.38 to 2.72 Å, where Cu had 3 S at 2.22 Å (of which 1 S is now 2.96 Å away), and lies 0.8 Å off the site. At a charge of −1, it has 3 S at 2.41 to 2.74 Å, where Cu had 3 S at 2.22 Å, and lies 0.8 Å off the site.", "At a charge of −1, HSE06 leaves a force of 0.8 eV/Å, net of any in the perfect cell, on an atom, so that state might gain up to some tenths of an eV by relaxing. At a charge of +2 a carrier has a wide orbital, which in so small a cell gains up to 0.12 eV too much by exchange with itself, so it may be bound that much less.", "That near the valence-band top, and at so high a charge, (+2/+1) may not lie in the gap at all, given the error of the correction for the cell's size. Not every starting structure settled in the search for a distortion that traps an electron at a charge of +1, so a lower state at a charge of 0 may have been missed.", "The charge 0 is stable by only 0.08 eV, which is within this method's error, so it may not be stable at all."], "on_the_method": {"known_error": "This sort of defect wasn't checked systematically, but donors' levels deeper than 0.1 eV were 0.3 eV from measured ones on average, and anion vacancies' 0.5 eV."}}, "run_times": {"this_property": ["Our DFT code, HSE06 single point with band energies (27 atoms, 3×3×3 k-mesh, bands at 5 k-points): 6.3 min on 32 vCPUs (AMD EPYC).", "Our DFT code, r²SCAN single point with band energies (27 atoms, 32 k-points, bands at 4 k-points): 13 s on 16 vCPUs (AMD EPYC).", "Our DFT code, r²SCAN DFPT Γ-point phonons, permittivity and Born charges with their ground state (27 atoms, 45 k-points, 135-point k-mesh for the density and further k-points of its own for the field's response): 14 min on 16 vCPUs (AMD EPYC).", "pydefect, finite-size charge corrections, 26 runs: 2 to 3 s each on 4 vCPUs (AMD EPYC), summing to 56 s.", "Its runs, timed or not, include those on the perfect crystal, and the semilocal search for the defect's structures."]}}